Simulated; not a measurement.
{"formula": "AuPF6", "space_group": "Fm-3m", "property": "spin–orbit splittings at the band edges", "method": {"name": "r²SCAN with spin–orbit coupling", "program": "dft", "known_error": "In our tests on 11 semiconductors with no atom heavier than tellurium, r²SCAN's split-off energies were typically 5% under the measured ones (in Carrier and Wei, arXiv:cond-mat/0403409), while its gaps are usually too narrow, and its spin splittings have had only one test against measurement (Sakano et al., arXiv:1205.3005)."}, "notes": ["The bands, and so the gap, were made self-consistent with spin–orbit coupling, with no atom moved.", "The crystal has an inversion, which with time reversal keeps every level twofold, so no band's spins are split.", "The remaining notes are on the crystal's structure and ground state.", "In our tests on compounds of Rh, Ir, Pd, Pt or Au with oxygen or a halogen, the gap in r²SCAN was typically 30 to 50% narrower than HSE06's, which may itself be too wide.", "With spin–orbit coupling a gap in r²SCAN is usually too narrow, so it needn't be nearer the real one than the gap without."], "values": {"r²SCAN_gap_without_the_coupling_eV": 1.88, "r²SCAN_gap_with_the_coupling_eV": 1.46, "valence_top_at": "X", "conduction_bottom_at": "Γ", "valence_spin_splitting_meV": 0, "valence_spin_splitting_coefficient_α_eV_Å": 0, "conduction_spin_splitting_meV": 0, "conduction_spin_splitting_coefficient_α_eV_Å": 0}, "structure": {"cell": {"a": 8.264}, "sites": [["Au", "4a", 0, 0, 0], ["P", "4b", 0.5, 0.5, 0.5], ["F", "24e", 0.3042, 0, 0]], "relaxed_in": "r²SCAN", "starting_structure": "a calculated one from the Alexandria database"}, "ground_state": {"method": "r²SCAN", "program": "dft", "energy_above_hull_meV_per_atom": 159, "magnetic_order": "none"}, "notes_on_the_results": {"notes": ["Without the coupling, neither edge is a threefold level that lies clear of the other bands, so no split-off energy is given."]}, "run_times": {"this_property": ["r²SCAN+SOC single point with band energies (8 atoms, 4×4×4 k-mesh, with a search for the band edges over many further k-points): 6 s on 16 vCPUs (Intel Xeon)."]}}